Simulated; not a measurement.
{"formula": "PbS", "space_group": "Fm-3m", "property": "the electronic and static permittivities, Born charges and optical vibrations at Γ", "method": {"name": "the dielectric response, starting from the crystal as relaxed in BLYP", "program": "our DFT code", "run_in": "BLYP", "as_run": ["Our DFT code calculated the response to a field and the vibrations at Γ by perturbation theory in BLYP, for the relaxed crystal."], "by_quantity": ["birefringence: BLYP, of the electrons alone, at long wavelengths; in size", "refractive index: BLYP, of the electrons alone, at long wavelengths"], "in_general": "Perturbation theory gives the electronic permittivity and, except in most magnets, the Born charges. Where it can't take the ground state's functional, another stands in. Harmonic vibrations give the ions' part. Against measurements, r²SCAN's electronic permittivity was typically 5% off (HSE06's 2%), at worst 31% high or 66% low, and the top frequency 3%. Across 120 crystals, r²SCAN's static permittivity was typically 4% off below 20, and 21% above. Our DFT code gives the electrons' response and force constants. A repeat uses VASP. Our own scripts take slopes where runs give only forces or Berry phases, impose symmetry and sum rules, find the modes, and apply Gonze and Lee's formulas."}, "notes": ["Our DFT code calculated the response to a field and the vibrations at Γ by perturbation theory in BLYP, for the relaxed crystal."], "caution": "Some of these results are doubtful; see the notes after them.", "structure": {"cell": {"a": 6.137}, "sites": [["Pb", "4a", 0, 0, 0], ["S", "4b", 0.5, 0.5, 0.5]], "relaxed_in": "BLYP", "starting_structure": "a measured one from the Crystallography Open Database"}, "values": {"electronic_permittivity": 14.11, "static_permittivity": null, "refractive_index": 3.756, "birefringence": 0, "lowest_optical_vibration_at_Γ_in_cm⁻¹": -50, "highest_vibration_at_Γ_without_the_longitudinal_shift_in_cm⁻¹": -50, "highest_vibration_at_Γ_with_the_longitudinal_shift_in_cm⁻¹": 201}, "notes_on_the_results": {"notes": ["Electronic permittivity ε∞, with the ions held: 14.11. Well below the gap and above the vibrations, the mean gives a refractive index of 3.756. In BLYP, whose gaps are usually too narrow, the least direct gap is only 0.78 eV, and spin–orbit coupling is left out, so the index and the figures that follow from it may be far off.", "Born charges in e, as means over directions: Pb +4.44, S −4.44.", "The static permittivity is too unsure to count as a result. A vibration at Γ is imaginary, at 50i cm⁻¹, so in BLYP the crystal would distort, unless zero-point motion or heat holds it. The ions' response holds only at a minimum. Moving the atoms along the vibration at 50i cm⁻¹ would lower the space group to I4mm, R3m or Imm2, or further, depending on how its components are combined. From the electrons and the real vibrations alone, the static permittivity would be 14.1.", "Optical vibrations at Γ, without the longitudinal shift, in cm⁻¹: 50i* (×3). Those marked * are infrared-active. With the field that a long polar wave brings, the highest frequency in any direction is 201 cm⁻¹."], "on_the_method": {"caveats": ["In BLYP, whose gaps are usually too narrow, the least direct gap is only 0.78 eV, and spin–orbit coupling is left out, so the index and the figures that follow from it may be far off.", "The static permittivity is too unsure to count as a result. A vibration at Γ is imaginary, at 50i cm⁻¹, so in BLYP the crystal would distort, unless zero-point motion or heat holds it."]}}, "run_times": {"this_calculation": ["Our DFT code, BLYP DFPT Γ-point phonons, permittivity and Born charges with their ground state (2 atoms, 9×9×9 k-mesh, 10×10×10 k-mesh for the field's response in a reduced basis): 21 s on 4 vCPUs (Intel Xeon)."]}}